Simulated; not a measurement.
{"formula": "AuInO2", "space_group": "P6_3/mmc", "property": "relaxed structure and formation energy", "method": {"name": "r²SCAN", "program": "dft", "known_error": "On oxides and halides in our tests, it missed measured formation enthalpies by 0.07 eV per atom and volumes by 1% on average. Its competing phases and elements may have used any of our builds. Put on one zero, their energies agreed within 0.13 meV per atom in nine of ten, but about one magnetic run in fifty ended in another state."}, "notes": ["A learned potential took the relaxation's first steps, and DFT finished it. No distortion of lower symmetry was looked for, except any that an order of spins or orbitals brings, so the crystal may be unstable against one.", "The values with spin–orbit coupling rest on a further run, with no atom moved. All the others leave it out.", "The hull is built from a list of measured and predicted phases of these elements, in the same method. Most of those were relaxed by a learned potential and then loosely by DFT, which in a few left the potential's cell as it was.", "In our tests the cohesive energies of 22 transition metals missed by 0.4 eV per atom on average, and a compound carries its elements' errors in proportion.", "The formation energy is relative to fcc Au, tetragonal In and O₂ molecules.", "The gap of an oxide of Zn, Cd, In or tetravalent Sn in r²SCAN is often half the real one."], "caution": "Some of these results are doubtful; see the notes after them.", "values": {"formation_energy_eV_per_atom": -1.17, "energy_above_hull_meV_per_atom": 26, "cohesive_energy_eV_per_atom": 4.05, "band_gap_eV": 0.29, "gap_is_direct": false, "least_direct_gap_eV": 1.38, "density_g_per_cm3": 9.68, "volume_Å3_per_atom": 14.75, "magnetic_order": "none", "formation_energy_with_spin_orbit_eV_per_atom": -1.16, "band_gap_with_spin_orbit_eV": 0.21, "least_direct_gap_with_spin_orbit_eV": 1.18, "dimensions_of_bonding": 3, "is_polar": false, "nearest_neighbours_Å": {"Au–O": 2.05, "In–O": 2.18}, "neighbours": {"Au": "2 O at 2.05 Å (180° apart)", "In": "6 O at 2.18 Å [InO₆ octahedron, angles 81 to 99°]", "O": "1 Au at 2.05 Å and 3 In at 2.18 Å"}, "shortest_distances_of_other_pairs_Å": {"Au–Au": 3.32, "In–In": 3.32, "Au–In": 3.64}, "lowest_mixture_of_other_formulas": [{"formula": "In2O3", "space_group": "Ia-3", "share_of_atoms": 0.556, "formation_energy_eV_per_atom": -1.851, "structure_is_from": "the Materials Project"}, {"formula": "Au3InO6", "space_group": "C2/m", "share_of_atoms": 0.278, "formation_energy_eV_per_atom": -0.602, "structure_is_from": "our own calculations"}, {"formula": "Au", "share_of_atoms": 0.167}], "energy_above_that_mixture_meV_per_atom": 26}, "structure": {"cell": {"a": 3.319, "c": 12.365}, "sites": [["Au", "2c", "1/3", "2/3", 0.25], ["In", "2a", 0, 0, 0], ["O", "4f", "1/3", "2/3", 0.0842]], "relaxed_in": "r²SCAN", "before_relaxation": {"source": "a calculated one from the Materials Project", "space_group": "P6_3/mmc", "cell": {"a": 3.323, "c": 12.383}, "sites": [["Au", "2c", "1/3", "2/3", 0.25], ["In", "2a", 0, 0, 0], ["O", "4f", "1/3", "2/3", 0.0843]]}}, "notes_on_the_results": {"notes": ["With a gap as narrow as this crystal's, r²SCAN can put the wrong valley lowest, as it does in Ge.", "Through its 6 O, In shares edges with 6 In. That count leaves out Au.", "Another structure of this formula, one built by analogy with a form of AgInO₂, in space group R-3m, is level with the crystal, and has nearly the same volume.", "The relaxed crystal is itself among the listed phases, one from the Materials Project, and the Materials Project or the COD lists a sample in its space group.", "No moments survive from a start with parallel spins.", "The band gap is indirect, from M to Γ. The least direct gap lies at Γ."]}, "run_times": {"relaxation_and_ground_state": ["r²SCAN single point, 6 runs (8 atoms): from 4 s (363 k-points) to 8 s (128 k-points) on 4 vCPUs, summing to 35 s.", "r²SCAN relaxation (8 atoms, 243 k-points, 5 steps): 7 s on 4 vCPUs (Intel Xeon 6975P-C).", "r²SCAN single point with band energies, 2 runs (8 atoms, 300 k-points): 9 s (bands at 8 k-points) and 13 s (bands at 109 k-points) on 4 vCPUs (Intel Xeon 6975P-C).", "r²SCAN+SOC single point with band energies (8 atoms, 128 k-points, bands at 10 k-points): 9 s on 4 vCPUs (AMD EPYC 9R45).", "Together these used 4.9 vCPU-minutes."]}}